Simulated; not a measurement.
{"title": "Electromigration: the electrons' wind on dissolved W as it jumps into a vacancy of Rh", "method": "Plane-wave PAW DFT, at 570 eV with a Fermi–Dirac smearing of 0.1 eV and no spin–orbit coupling, in a cell of 64 sites at the cold lattice. r²SCAN relaxed this named jump's ends, from shaken starts, and its path, by a nudged elastic band of five images, and searched its start and top for lower electronic states. Other routes through the crystal weren't searched here. On a spline through that band, and with no further relaxation, 9 images (half of them by symmetry) gave self-consistent Hamiltonians on 5×5×5 k-points, which the program projected on s, p and d orbitals on 2×2×2. The highest energy is that of a parabola through the top three. The wind is from our own script, and not from that program. It sets each Hamiltonian into the infinite crystal, solves for the scattered waves at the Fermi level (broadened by 0.06 eV) to all orders, fills them as a current would with one relaxation time for all, and sums their work on the atom and its yielding neighbours. Between images it interpolates the Hamiltonians by a cubic, and takes more points of that wherever the force peaks. PBEsol, RPBE and LAK take the same path, scaled to each one's own volume of the crystal, and start from the same spin state. This is a jump in the bulk, whereas atoms in a thin line mostly move along its boundaries and faces. LAK's energies aren't given.", "our tests": "From cells of 64 sites to ones of 108 or 125, r²SCAN's K changed by 1 to 11% for the own atoms of Al, Cu and Mo, by 9 µΩ·cm (over half of a value near zero) for Rh's, and by 40% for Ni in NiAl. From about 100 sites to twice as many, it changed by 7% for that jump and by 4% for one of Al in CuAl2. Twice as many images changed it by 2% or less for Mn in Cu and Nb in Al3Nb, by 3 and 12 µΩ·cm (17% and nearly all, of values near zero) for Ir in IrAl and Rh in RhSi, and by 6 to 48% for Co in Cu, Rh, Ir, W and Co2Si, whose electronic state seems to switch on the way. A band of 11 images changed it by at most 5% in five crooked jumps, and twice the broadening raised Mo's by 11%. On unrelaxed jumps in PBEsol, a rough second route through the program's own linear response gave the force at the top within about 15% in Cu and Al and 35% in Mo. The single relaxation time is untested, and matters most where electrons and holes nearly cancel.", "lab check": "This method missed its lab check. Against 14 firmly measured effective charges times resistivities, nearly all in noble or simple metals, the main method had the wrong sign in 1 (sodium, whose cold cell distorted), and erred by a factor of 1.7 on average, with a wrong sign counted as tenfold. Against 14 less certain ones it had the wrong sign in 4, and the factor was 3.3. In transition metals its sign was wrong in 3 of 4. Most measurements include the direct force, and laboratories differ severalfold. We found none for Ru, Mo, Rh, Ir, W or a compound.", "host": {"formula": "Rh", "structure": "fcc", "space group": "Fm-3m (225)", "a, b and c in r²SCAN, Å": [3.802, 3.802, 3.802]}, "jump": {"sites": "from the Rh site to another", "length, Å": 2.69, "in units of a, b and c": [0.0, 0.5, 0.5]}, "result": {"about": "K is the current's work over the whole jump, divided by the jump's length, the charge e and the current density. It's negative where the atom is pushed along the electrons' flow, towards the anode, and K over the metal's resistivity is the wind's part of this jump's effective charge Z*. The field's direct force isn't in it. An element's measured Z* combines all the jumps that carry it through the crystal, and a solute's also has the flow of vacancies around it.", "the wind's coefficient K, in µΩ·cm, for a current along the jump": {"r²SCAN": 122, "PBEsol": 127, "RPBE": 128, "LAK": 112}, "K with the Fermi level 0.05 eV lower and higher, in r²SCAN": [124, 119], "direction": "As calculated, with the current along the jump, the wind pushes it against the electrons' flow in each method, and their range is 13% of their mean. K's real sign may be the opposite, since this method often had the wrong sign against the few, uncertain measurements in transition metals.", "the size of its mean force at 10 MA/cm², in r²SCAN, eV/µm": 0.12, "the highest energy over the start, with no current, eV": {"r²SCAN": 2.39, "PBEsol": 2.4, "RPBE": 2.2}, "rates": {"about": "The common logarithm of (kT/h) exp(−E/kT), per second, for this jump once the vacancy is there, with the highest energy as E. The prefactor is assumed, so it may be a power of ten or two off. In our tests, larger cells changed such barriers by up to 7%, or by up to about 2.5 powers of ten at 105 °C.", "105 °C": {"r²SCAN": -19.0, "PBEsol": -19.1, "RPBE": -16.4}, "400 °C": {"r²SCAN": -4.7, "PBEsol": -4.8, "RPBE": -3.3}}}, "along the path, in r²SCAN": {"the atom's progress along the jump at each image, Å": [0.01, 0.3, 0.62, 0.98, 1.34, 1.71, 2.07, 2.39, 2.68], "energy at each image, eV": [0.0, 0.3, 1.04, 1.92, 2.39, 1.92, 1.04, 0.3, 0.0], "K in each stretch between images, µΩ·cm": [210, 164, 61, 75, 75, 61, 164, 211], "its nearest atoms in r²SCAN, Å": {"at the start": ["4 Rh at 2.64", "1 Rh at 2.66", "6 Rh at 2.67"], "at the top": ["2 Rh at 2.45", "2 Rh at 2.46", "4 Rh at 2.88"]}, "the whole defect's resistivity, µΩ·cm per at.%": {"by our script, with Ziman's formula, along the jump": {"at the start": 4.47, "at the middle image": 5.42}, "at the start, as a mean over directions": {"by that formula": 4.92, "by the program's own solver, in r²SCAN": 4.92}}}, "series": ["The electrons' wind on dissolved W in conductors for wiring", "The electrons' wind on atoms that jump 2.69 Å into a vacancy of Rh"], "structures, in r²SCAN": {"crystal": {"primitive vectors, Å": [[0.0, 1.9011, 1.9011], [1.9011, 0.0, 1.9011], [1.9011, 1.9011, 0.0]], "atoms, Å": ["Rh 0 0 0"], "supercell, in primitive vectors": [[4, 0, 0], [0, 4, 0], [0, 0, 4]]}, "the jump's two sites, Å": [[0.0, 0.0, 0.0], [0.0, 1.9011, 1.9011]], "the atom and its nearest at the start, from its first site": ["W 0 0.006 0.006", "Rh 1.86 1.886 0.029", "Rh 1.86 0.029 1.886", "Rh -1.859 0.03 1.886", "Rh -1.859 1.887 0.03", "Rh 0 -1.872 -1.871", "Rh 0 -1.874 1.896", "Rh 0 1.896 -1.874", "Rh -1.889 -1.884 0.005", "Rh -1.888 0.005 -1.883", "Rh 1.889 0.005 -1.884", "Rh 1.889 -1.884 0.005", "Rh 0 0.018 3.792", "Rh 0 3.792 0.017", "Rh -3.799 0.004 0.004", "Rh 3.799 0.004 0.004", "Rh 0 -3.804 0.002", "Rh 0 0.001 -3.804"], "the atom and its nearest at the top, from its first site": ["W 0 0.949 0.952", "Rh 2.049 -0.008 1.907", "Rh -2.049 -0.007 1.908", "Rh 2.047 1.908 -0.007", "Rh -2.047 1.909 -0.006", "Rh 0 0.077 3.693", "Rh -0.001 -1.792 1.824", "Rh 0 1.825 -1.791", "Rh 0.001 3.693 0.077", "Rh -1.893 -1.863 -0.012", "Rh 1.893 1.913 3.763", "Rh -1.893 -0.012 -1.862", "Rh -1.894 1.914 3.764", "Rh 1.894 -1.863 -0.012", "Rh 1.893 3.764 1.913", "Rh -1.894 3.764 1.913", "Rh 1.894 -0.013 -1.863", "Rh 0 3.787 3.787", "Rh 0 -1.886 -1.886"]}, "run_times": ["r²SCAN relaxation of the perfect crystal (1 atoms): 4 s on 8 vCPUs (AMD EPYC).", "r²SCAN relaxations and nudged elastic band in the DFT code (63 atoms): 4,659 s on 16 vCPUs (Intel Xeon).", "r²SCAN single points along a jump, with their models in local orbitals, in the DFT code (63 atoms): 927 s on 16 vCPUs (AMD EPYC).", "PBEsol stresses of the perfect crystal, for its volume, in the DFT code (1 atoms): 6 s on 8 vCPUs (AMD EPYC).", "PBEsol single points along a jump, with their models in local orbitals, in the DFT code (63 atoms): 552 s on 16 vCPUs (AMD EPYC).", "RPBE stresses of the perfect crystal, for its volume, in the DFT code (1 atoms): 6 s on 8 vCPUs (AMD EPYC).", "RPBE single points along a jump, with their models in local orbitals, in the DFT code (63 atoms): 1,278 s on 16 vCPUs (Intel Xeon).", "LAK stresses of the perfect crystal, for its volume, in the DFT code (1 atoms): 7 s on 8 vCPUs (AMD EPYC).", "LAK single points along a jump, with their models in local orbitals, in the DFT code (63 atoms): 2,081 s on 16 vCPUs (Intel Xeon).", "r²SCAN residual resistivity in the DFT code (63 atoms): 192 s on 16 vCPUs (AMD EPYC)."]}